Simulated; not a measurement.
{"series": "The residual resistivity of Ir (fcc) with O between the sites", "what_changes": "their number", "about": "These values are gathered from the members' own records, and the series may have further members that aren't given here. A pair of members is compared in the methods that have both. The methods disagree on it if two put it in opposite orders, each by more than any stated margin, and it's otherwise too close to tell if one is within that margin. Signs are counted likewise. A percentage is null where the mean size is within the margin. Agreement between methods doesn't show that they're right.", "quantities": [{"quantity": "the residual resistivity, in µΩ·cm", "methods_and_checks": ["The Kubo–Greenwood formula on plane-wave DFT in VASP, with our own extrapolation from an added scattering rate η to none, in three random supercells of about 200 sites, with their atoms at rest after relaxations by a learned potential and then PBEsol. That potential alone chose the place between the sites. The cells' scatter leaves a value unsure by several per cent or more, in all the methods alike, so close members' order is unsure. We didn't calculate whether a crystal would hold so much disorder. We compared about 680 of our results with about 3 defects for each 100 sites, in PBEsol, with the dilute limit by another method and program, which they needn't match exactly. In hosts with ample carriers, about 530 defects with no spin gave a median of 0.99 times that limit, with four fifths between 0.78 and 1.22 times, and all between 0.3 and 2.5. Another 70 weak scatterers, whose limit is under 5 µΩ·cm, gave 0.8 to 2.3 times, and 34 that were run with spin 0.2 to 1.9. In semimetals and other hosts with few carriers, 46 gave 0.1 to 3.3 times. That leaves out the cases that we call unresolved and ten whose guests lay in another place, and no larger amount was compared. The functionals share these errors, so their spread is no bound on them. This method narrowly passed its lab check on crystals. r²SCAN (or PBEsol, for three with moments) was off by a factor of 1.32 on average, where our limit for passing is 1.35, against the measured residual resistivities of 21 crystals with 2 to 26% of vacancies or solutes. It gave 0.6 to 1.3 times the measured value, but 3.5 times for one nitride whose perfect crystal is unstable. It put in the right order all ten pairs that differ only in amount, and whose measured values differ by over 20%. None had interstitials or exchanged atoms, and none was of NiAl, TiN, Ru, Mo, Rh or Ir."], "members": [{"member": "2.9 for each 100 of all its sites", "r²SCAN": 14.1, "PBEsol": 14.3, "LDA": 14.2}, {"member": "5.8 for each 100 of all its sites", "r²SCAN": 28.3, "PBEsol": 28.5, "LDA": 28.3}, {"member": "12.0 for each 100 of all its sites", "r²SCAN": 60.7, "PBEsol": 59.5, "LDA": 59.1}], "agreement": {"margin": 2.0, "all methods": {"on_each_member's_sign": {"agree": 3, "disagree": 0}, "on_each_pair's_order": {"agree": 3, "disagree": 0}}, "PBEsol against r²SCAN": {"on_each_member's_sign": {"agree": 3, "disagree": 0}, "on_each_pair's_order": {"agree": 3, "disagree": 0}, "mean_difference": -0.267, "mean_absolute_difference_as_percent_of_the_mean_size": 1.6, "mean_absolute_difference_in_changes_between_members_as_percent_of_their_mean_size": 3.0}, "LDA against r²SCAN": {"on_each_member's_sign": {"agree": 3, "disagree": 0}, "on_each_pair's_order": {"agree": 3, "disagree": 0}, "mean_difference": -0.5, "mean_absolute_difference_as_percent_of_the_mean_size": 1.6, "mean_absolute_difference_in_changes_between_members_as_percent_of_their_mean_size": 3.6}}}]}